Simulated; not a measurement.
{"formula": "K2Si2S5", "space_group": "C2/c", "property": "Bader charges", "method": {"name": "r²SCAN+rVV10, with Bader's analysis of the density", "program": "our DFT code", "known_error": "In our tests on over 100 crystals, our DFT code's and VASP's mean charges of an element differed by 0.01 e in the median, and by about 0.3 e at most, in perchlorates, where our DFT code's match a calculation with all the electrons."}, "notes": ["A Bader charge is not an oxidation state: in a salt it's usually smaller, and in an alloy it also counts how the atoms share the space.", "Our own script averages the atoms' charges, and gives any maximum of the density on a bond between two like atoms of a non-metal or metalloid to those atoms.", "The remaining notes are on the crystal's structure and ground state.", "The gap in r²SCAN+rVV10 is typically 20 to 30% too narrow, by our tests."], "values": {"mean_charges_e": {"K": 0.85, "Si": 2.69, "S": -1.42}, "mean_basin_volumes_Å3": {"K": 21.5, "Si": 5.7, "S": 34.8}}, "structure": {"cell": {"a": 14.807, "b": 14.811, "c": 8.688, "beta": 106.44}, "sites": [["K", "8f", 0.1361, 0.0718, 0.1289], ["K", "8f", 0.1569, 0.3656, 0.3791], ["Si", "8f", 0.0664, 0.2041, 0.6137], ["Si", "8f", 0.1064, 0.3738, 0.9055], ["S", "4e", 0, 0.5424, 0.25], ["S", "4e", 0, 0.8825, 0.25], ["S", "8f", 0.0417, 0.2859, 0.0429], ["S", "8f", 0.1211, 0.1262, 0.4697], ["S", "8f", 0.1725, 0.2883, 0.7656], ["S", "8f", 0.207, 0.4489, 0.0603]], "relaxed_in": "r²SCAN+rVV10", "starting_structure": "a calculated one from the Open Quantum Materials Database"}, "ground_state": {"method": "r²SCAN+rVV10", "program": "our DFT code", "energy_above_hull_meV_per_atom": 0, "magnetic_order": "none"}, "notes_on_the_results": {"notes": ["The remaining notes are on the crystal's structure and ground state.", "An estimate puts this formula's other structure higher. It rests on a stored DFT result in our DFT code's r²SCAN, shifted by a fit to the scale of our DFT code's r²SCAN+rVV10. Only the shift depends on a structure that a learned potential relaxed."]}, "run_times": {"this_property": ["Our DFT code, r²SCAN+rVV10 single point with Bader charges (36 atoms, 48 k-points): 70 s on 16 vCPUs (Intel Xeon)."]}}